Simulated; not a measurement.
{"formula": "SrWON2", "space_group": "Pmc2_1", "property": "orbital make-up of the electronic states", "method": {"name": "r²SCAN, with Löwdin's projections of the states", "program": "our DFT code", "known_error": "In our tests on 61 crystals, our DFT code and VASP agreed within 0.05 eV on a centre and 1 point on a share nine times in ten, but another choice of orbitals often changes a share by 10 to 60% of itself, and typically moves a centre by 0.1 eV, or by 0.3 for an early metal's d and 0.7 for a metal's p."}, "notes": ["Our DFT code projects the states on free atoms' orbitals, made orthogonal by Löwdin's method, and our own script averages over energy, so counts and shares are approximate.", "A shell's centre is the mean energy of the middle 80% of its filled states, over all its element's atoms, and its marks are the means around their 10% and 90% points. Its count includes its share of the bonds, so a formally empty shell has one too.", "What a shell has below the lowest energy that is counted, as in the 2s bands of N, O and F, is left out, so its count can be short.", "Energies are from the valence-band top, and states are counted down to −12 eV. A shell may have gaps between its marks, so its centre is a mean and needn't be a level. Weight in a distant band can pull a mark far out, and the centre too.", "The shares of the highest filled and the lowest empty state are means over any states that are degenerate with them. Those within 0.3 eV can differ, since a flatter band nearby can outweigh that state.", "The rest of the states lies in shells that aren't named, such as most elements' outer s, or in no orbital, as between the atoms. Most metals' empty p shells aren't projected on, so their neighbours' counts and shares take in part of that weight.", "The empty d shell of Sr is projected on for the shares, and not for the counts.", "The d shell of Sr is wide enough to take in part of the neighbours' states, so its weight in the filled states can be too high.", "These states are calculated without spin–orbit coupling, which would split W 5d."], "values": {"filled_shells": {"W 5d": {"electrons_per_atom": 3.4, "centre_eV": -4.81, "lower_mark_eV": -6.3, "upper_mark_eV": -2.5}, "O 2p": {"electrons_per_atom": 5.0, "centre_eV": -4.02, "lower_mark_eV": -6.2, "upper_mark_eV": -1.8}, "N 2p": {"electrons_per_atom": 4.2, "centre_eV": -3.1, "lower_mark_eV": -5.8, "upper_mark_eV": -0.7}}, "shares_within_0.3_eV_of_the_valence_band_top_percent": {"N 2p": 81, "O 2p": 12, "Sr 4d": 3, "W 5d": 2, "the rest": 2}, "shares_within_0.3_eV_of_the_conduction_band_bottom_percent": {"W 5d": 73, "O 2p": 14, "N 2p": 8, "Sr 4d": 3, "the rest": 2}, "shares_of_the_highest_filled_state_percent": {"N 2p": 78, "O 2p": 17, "W 5d": 2, "Sr 4d": 1, "the rest": 2}, "shares_of_the_lowest_empty_state_percent": {"W 5d": 76, "O 2p": 14, "N 2p": 6, "Sr 4d": 3, "the rest": 2}}, "structure": {"cell": {"a": 3.885, "b": 5.75, "c": 5.807}, "sites": [["Sr", "2b", 0.5, 0.2706, 0], ["W", "2a", 0, 0.2269, 0.5101], ["O", "2a", 0, 0.4936, 0.1875], ["N", "2a", 0, 0.0124, 0.7348], ["N", "2b", 0.5, 0.2545, 0.4553]], "relaxed_in": "r²SCAN", "starting_structure": "a calculated one from the Open Quantum Materials Database"}, "ground_state": {"method": "r²SCAN", "program": "our DFT code", "energy_above_hull_meV_per_atom": 30, "magnetic_order": "none"}, "notes_on_the_results": {"notes": ["The remaining notes are on the crystal's structure and ground state.", "The crystal's relaxation began in space group Pmc2_1 with 20 atoms in the primitive cell, and ended within 0.03 Å of a smaller cell in that group.", "The crystal lies 30 meV per atom above another structure of this formula, one from OQMD in space group P1.", "At its size, the gap in r²SCAN is typically 20 to 40% too narrow, by our tests, and can be under half the real one."]}, "run_times": {"this_property": ["Our DFT code, r²SCAN single point with density of states, 2 runs (10 atoms, 200 k-points, 1,400-point k-mesh for the density of states): 24 s each on 16 vCPUs (Intel Xeon).", "Of these, the runs added for the analysis of the shells (methods run: r²SCAN) used 6.4 vCPU-minutes.", "Of these, the runs added for the analysis of the band edges (methods run: r²SCAN) used 6.4 vCPU-minutes.", "A calculation may also rest on runs that weren't added for it."]}}